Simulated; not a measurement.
{"material": "amorphous SiO₂/largely crystalline HfO₂ with an oxide layer of 50% Be and 50% Sn", "family": "dipole layers between amorphous silica and largely crystalline hafnia", "design": {"dopant": "Sn", "codopant": "Be", "share": 50}, "added_cations_1e14_per_cm2": {"Be": 3.63, "Sn": 3.63}, "method": "Learned potentials made this structure. NEP89 quenched the two films, and PET-MAD relaxed them, and then, with every mass set to 25 u, melted the middle of the stack at 5000 K, held it at 3200 K for 4.5 ps, cooled it to 1400 K in 9 ps and then to 100 K, and relaxed it. r²SCAN at 500 eV (PAW, Γ point, dipole correction) then relaxed it for up to 12 steps, towards 0.12 eV/Å. Atoms tagged 0 stayed where the potentials put them, and those tagged 2 moved as one body. The undoped stacks' and crystalline oxides' values were calculated beforehand in the DFT code, with the same PAW files. A threshold shift is the vacuum step of a blank, which is the same stack with a layer of HfO₂, less this stack's.", "check_against_measurements": "This method missed its check: for six elements, differences between mean shifts were 0.32 V off, where 0.25 was allowed and predicting no change gives 0.44. That supports a large change's direction, and not its size. The other quantities are unchecked. No measured shift was compared for Be. No measured shift was compared for Sn.", "limits": "There is no silicon channel, gate metal or fixed charge, and the layer was put at the interface by hand. The potentials have no explicit long-range electrostatics. PET-MAD's energies favour large dipoles more than r²SCAN's do, so it probably exaggerates differences between layers. The slab's free faces can set its gap. The melt's height is fixed by an assumed volume for each oxide, which the added thickness mostly repeats.", "note": "This is one small glass. Its step scatters from glass to glass by 0.6 to 1.2 V, depending on the layer, so only the mean of many is a prediction. A state's shares are as the DFT code divides it among the atoms, and another division would give other shares.", "zero_of_the_shifts": "The blank only adds HfO₂ to HfO₂, which should shift nothing, yet its vacuum step lies 0.26 ± 0.05 V from that of the stack with no layer, for an unknown cause. So the zero of these shifts is unsure by about that much, and those from the blank were mostly more negative than the measured ones.", "threshold_shift_of_all_cells_V": {"mean": -0.002, "standard_error": 0.074, "cells": 120, "mean_from_the_stack_with_no_layer": 0.257}, "r2SCAN": {"vacuum_step_hafnia_less_silica_eV": -1.514, "slab_gap_eV": 3.034, "highest_filled_state_shares": {"O": 0.96, "Si": 0.01, "Hf": 0.0, "Be": 0.0, "Sn": 0.03}, "lowest_empty_state_shares": {"O": 0.56, "Si": 0.03, "Hf": 0.05, "Be": 0.01, "Sn": 0.36}, "threshold_shift_V": 0.967, "largest_force_left_eV_per_angstrom": 0.091, "dopants": {"Be": {"effective_coordination_number": 3.18, "oxygen_bond_angstrom": 1.575, "share_of_its_oxygens_on_Si": 0.54, "share_of_its_oxygens_on_Hf": 0.77}, "Sn": {"effective_coordination_number": 4.58, "oxygen_bond_angstrom": 2.022, "share_of_its_oxygens_on_Si": 0.62, "share_of_its_oxygens_on_Hf": 0.31}}, "Si_O_Si_bridges": 36, "oxygens_on_one_Si": 26, "O_O_bonds": 0}, "structure_from_the_learned_potentials": {"cell_angstrom": [10.5, 10.5, 29.0], "elements": "O O Si Si O O O O O Si O O O Si Si Si O O Si O Si O O Si O Si O Si O O O O O O O Si Si O Si O Si Si Si O O O Si Si O Si O O O O Si O O Si O O O O O O Si O O O O O Si O Hf O O O O Hf Hf Hf O O O O O Hf O Hf O Hf O O O O Hf Hf O O Hf O O O Hf Hf Hf O O O O Hf O O Hf O O Hf Hf O O O O O O O O Hf O Hf O O O O Hf O O O Hf Hf O Hf O O Hf O Be Sn O O Be O Sn Sn O Be Sn Be O O O O O O O O", "tags": "01011100010100111110101100111011011000000010000101000001101110110101001122121222111121212111222212121112122211222112112212211112111212212221121211111111111111111111", "positions_angstrom": [[4.548, 9.423, 6.518], [9.718, 3.366, 9.648], [1.286, 8.733, 9.127], [0.637, 2.659, 10.038], [3.894, 3.813, 19.185], [3.897, 1.923, 11.304], [8.358, 1.677, 8.689], [8.595, 7.397, 7.982], [8.01, 4.345, 7.794], [5.101, 5.529, 10.158], [7.079, 8.586, 6.029], [0.717, 1.592, 11.242], [4.397, 6.359, 8.905], [4.321, 5.8, 7.409], [4.278, 8.019, 14.582], [2.165, 0.044, 18.219], [9.46, 5.777, 10.295], [0.94, 6.388, 12.211], [7.87, 5.144, 16.777], [0.946, 1.65, 8.671], [9.374, 7.151, 9.407], [2.76, 8.645, 8.44], [5.945, 1.427, 9.9], [7.108, 1.762, 14.858], [8.089, 6.135, 5.802], [7.242, 4.876, 6.449], [7.182, 8.996, 12.5], [4.585, 2.362, 9.924], [6.732, 5.597, 10.228], [6.336, 0.711, 5.547], [4.517, 6.09, 11.58], [6.571, 3.072, 12.097], [6.229, 2.314, 7.586], [7.863, 5.979, 15.422], [6.416, 0.815, 13.69], [0.662, 1.818, 7.06], [0.393, 9.435, 6.453], [3.767, 2.085, 8.52], [6.037, 2.273, 5.988], [2.039, 2.406, 6.484], [8.977, 3.139, 8.257], [6.831, 1.205, 8.586], [0.498, 0.035, 11.564], [0.237, 0.528, 6.154], [6.647, 10.227, 7.965], [4.456, 2.57, 5.847], [3.451, 2.866, 7.103], [8.64, 8.886, 11.807], [1.895, 8.942, 6.011], [4.994, 5.595, 13.073], [9.952, 2.892, 6.975], [6.951, 3.549, 5.477], [3.434, 4.455, 7.385], [9.718, 8.455, 5.859], [8.378, 7.651, 6.394], [4.77, 3.969, 9.911], [1.194, 4.09, 10.717], [3.227, 8.516, 6.866], [8.6, 8.195, 10.364], [3.322, 2.953, 16.359], [2.521, 0.035, 16.517], [3.613, 6.975, 6.538], [4.586, 6.451, 14.395], [9.509, 4.502, 12.372], [6.135, 9.835, 6.468], [8.383, 2.567, 14.255], [0.512, 7.299, 9.304], [9.382, 10.29, 11.557], [0.296, 9.447, 8.066], [5.799, 5.492, 6.843], [0.152, 5.226, 11.403], [1.275, 9.558, 10.501], [1.459, 0.105, 21.994], [5.293, 8.86, 21.514], [9.333, 7.078, 19.84], [0.09, 0.109, 23.466], [2.049, 8.626, 18.037], [9.296, 1.855, 23.094], [1.458, 7.105, 21.992], [9.296, 8.854, 23.096], [9.321, 7.92, 12.984], [1.339, 10.447, 19.95], [3.756, 8.288, 16.132], [1.071, 3.221, 14.688], [5.339, 7.108, 23.472], [4.465, 8.518, 18.021], [8.15, 0.105, 23.522], [5.329, 5.274, 19.411], [2.57, 1.855, 21.71], [7.46, 2.338, 18.525], [5.514, 2.306, 17.702], [6.555, 5.521, 17.701], [0.091, 7.108, 23.467], [8.15, 3.606, 23.521], [4.043, 8.854, 23.098], [6.707, 7.106, 21.999], [8.182, 3.558, 16.743], [0.043, 5.361, 21.509], [1.167, 8.076, 13.45], [7.818, 1.856, 21.71], [4.319, 4.19, 13.366], [9.156, 3.476, 19.379], [4.627, 1.716, 19.429], [1.458, 3.606, 21.993], [7.805, 7.36, 18.496], [8.15, 7.104, 23.523], [5.339, 0.107, 23.471], [7.819, 5.356, 21.709], [6.334, 8.516, 17.704], [7.667, 7.596, 14.241], [7.821, 8.855, 21.71], [5.339, 3.607, 23.473], [4.042, 5.355, 23.099], [1.333, 7.07, 19.893], [3.145, 8.388, 13.531], [4.043, 1.854, 23.099], [9.229, 10.275, 16.644], [6.497, 6.922, 19.92], [0.044, 8.86, 21.51], [5.292, 5.36, 21.515], [3.892, 6.721, 18.748], [0.09, 3.607, 23.465], [2.898, 3.606, 23.521], [0.413, 2.931, 17.391], [5.81, 2.708, 15.142], [0.115, 1.896, 19.227], [6.464, 3.616, 19.859], [6.708, 0.104, 21.999], [6.425, 0.856, 19.579], [8.927, 1.036, 18.495], [0.477, 0.018, 17.913], [2.898, 0.105, 23.521], [2.276, 3.705, 17.925], [0.043, 1.86, 21.508], [2.572, 8.856, 21.706], [9.12, 8.855, 18.139], [9.295, 5.355, 23.095], [6.707, 3.606, 21.999], [5.292, 1.861, 21.515], [10.286, 5.258, 19.381], [5.757, 8.722, 14.416], [2.897, 7.105, 23.52], [0.217, 8.725, 19.387], [2.57, 5.356, 21.708], [2.268, 6.773, 18.667], [4.885, 2.352, 13.002], [6.664, 5.883, 13.051], [10.49, 0.893, 15.492], [6.296, 9.834, 13.435], [3.83, 10.313, 18.806], [7.653, 4.637, 11.731], [9.858, 2.822, 15.54], [1.083, 8.261, 15.368], [4.86, 2.676, 16.342], [2.134, 1.586, 15.194], [2.136, 8.86, 16.308], [3.601, 1.189, 14.006], [9.035, 5.826, 17.716], [0.982, 10.002, 12.992], [1.18, 3.678, 19.842], [8.455, 8.864, 15.455], [7.641, 1.0, 16.216], [2.356, 1.7, 18.633], [1.472, 5.557, 18.0]]}, "structure_after_r2SCAN": {"cell_angstrom": [10.5, 10.5, 29.0], "elements": "O O Si Si O O O O O Si O O O Si Si Si O O Si O Si O O Si O Si O Si O O O O O O O Si Si O Si O Si Si Si O O O Si Si O Si O O O O Si O O Si O O O O O O Si O O O O O Si O Hf O O O O Hf Hf Hf O O O O O Hf O Hf O Hf O O O O Hf Hf O O Hf O O O Hf Hf Hf O O O O Hf O O Hf O O Hf Hf O O O O O O O O Hf O Hf O O O O Hf O O O Hf Hf O Hf O O Hf O Be Sn O O Be O Sn Sn O Be Sn Be O O O O O O O O", "tags": "01011100010100111110101100111011011000000010000101000001101110110101001122121222111121212111222212121112122211222112112212211112111212212221121211111111111111111111", "positions_angstrom": [[4.548, 9.423, 6.518], [9.703, 3.349, 9.658], [1.286, 8.733, 9.127], [0.635, 2.649, 10.03], [3.775, 3.646, 18.96], [3.841, 1.879, 11.242], [8.358, 1.677, 8.689], [8.595, 7.397, 7.982], [8.01, 4.345, 7.794], [5.092, 5.516, 10.145], [7.079, 8.586, 6.029], [0.735, 1.589, 11.235], [4.397, 6.359, 8.905], [4.321, 5.8, 7.409], [4.244, 7.898, 14.493], [2.066, -0.127, 18.025], [9.448, 5.776, 10.277], [0.926, 6.332, 12.183], [7.79, 4.981, 16.588], [0.946, 1.65, 8.671], [9.384, 7.146, 9.39], [2.76, 8.645, 8.44], [5.937, 1.416, 9.892], [7.029, 1.639, 14.719], [8.089, 6.135, 5.802], [7.242, 4.876, 6.449], [7.178, 8.931, 12.397], [4.582, 2.353, 9.908], [6.726, 5.567, 10.222], [6.336, 0.711, 5.547], [4.483, 6.072, 11.554], [6.512, 2.991, 12.034], [6.229, 2.314, 7.586], [7.834, 5.883, 15.283], [6.338, 0.685, 13.57], [0.662, 1.818, 7.06], [0.393, 9.435, 6.453], [3.767, 2.085, 8.52], [6.037, 2.273, 5.988], [2.039, 2.406, 6.484], [8.977, 3.139, 8.257], [6.831, 1.205, 8.586], [0.529, 0.042, 11.594], [0.237, 0.528, 6.154], [6.647, 10.227, 7.965], [4.456, 2.57, 5.847], [3.451, 2.866, 7.103], [8.662, 8.89, 11.768], [1.895, 8.942, 6.011], [4.929, 5.5, 13.025], [9.952, 2.892, 6.975], [6.951, 3.549, 5.477], [3.434, 4.455, 7.385], [9.718, 8.455, 5.859], [8.378, 7.651, 6.394], [4.767, 3.957, 9.899], [1.189, 4.079, 10.687], [3.227, 8.516, 6.866], [8.654, 8.245, 10.312], [3.193, 2.739, 16.134], [2.417, -0.129, 16.323], [3.613, 6.975, 6.538], [4.523, 6.32, 14.371], [9.471, 4.474, 12.346], [6.135, 9.835, 6.468], [8.306, 2.413, 14.087], [0.512, 7.299, 9.304], [9.414, 10.3, 11.616], [0.296, 9.447, 8.066], [5.799, 5.492, 6.843], [0.124, 5.191, 11.373], [1.261, 9.513, 10.539], [1.322, -0.08, 21.784], [5.156, 8.674, 21.305], [9.223, 6.901, 19.659], [-0.047, -0.076, 23.257], [1.976, 8.52, 17.88], [9.159, 1.669, 22.885], [1.321, 6.92, 21.783], [9.159, 8.668, 22.887], [9.341, 7.902, 12.914], [1.23, 10.276, 19.754], [3.723, 8.173, 16.035], [0.991, 2.988, 14.435], [5.202, 6.923, 23.263], [4.396, 8.349, 17.942], [8.013, -0.081, 23.313], [5.224, 5.087, 19.194], [2.434, 1.67, 21.501], [7.35, 2.149, 18.313], [5.393, 2.143, 17.495], [6.463, 5.324, 17.501], [-0.046, 6.923, 23.258], [8.013, 3.42, 23.312], [3.906, 8.668, 22.888], [6.57, 6.92, 21.789], [8.113, 3.405, 16.537], [-0.094, 5.176, 21.3], [1.16, 8.033, 13.346], [7.682, 1.67, 21.501], [4.224, 4.102, 13.26], [9.035, 3.298, 19.174], [4.51, 1.569, 19.225], [1.321, 3.42, 21.784], [7.721, 7.187, 18.31], [8.013, 6.919, 23.314], [5.202, -0.078, 23.262], [7.682, 5.171, 21.5], [6.241, 8.357, 17.541], [7.64, 7.494, 14.102], [7.684, 8.669, 21.501], [5.202, 3.422, 23.263], [3.906, 5.169, 22.889], [1.225, 6.883, 19.677], [3.135, 8.289, 13.423], [3.906, 1.669, 22.89], [9.113, 10.155, 16.528], [6.366, 6.748, 19.708], [-0.093, 8.674, 21.301], [5.156, 5.175, 21.306], [3.775, 6.52, 18.566], [-0.047, 3.421, 23.256], [2.761, 3.421, 23.312], [0.296, 2.769, 17.186], [5.728, 2.6, 14.976], [0.006, 1.721, 19.043], [6.322, 3.411, 19.652], [6.571, -0.081, 21.79], [6.303, 0.679, 19.368], [8.812, 0.833, 18.376], [0.376, -0.125, 17.716], [2.761, -0.08, 23.312], [2.176, 3.509, 17.687], [-0.094, 1.675, 21.299], [2.435, 8.67, 21.497], [9.037, 8.676, 17.958], [9.158, 5.17, 22.886], [6.57, 3.42, 21.789], [5.155, 1.675, 21.305], [10.176, 5.073, 19.176], [5.72, 8.574, 14.27], [2.76, 6.92, 23.311], [0.126, 8.55, 19.186], [2.434, 5.17, 21.499], [2.18, 6.514, 18.493], [4.822, 2.269, 12.934], [6.599, 5.77, 13.006], [10.354, 0.725, 15.317], [6.237, 9.708, 13.318], [3.734, 10.169, 18.628], [7.61, 4.536, 11.698], [9.793, 2.666, 15.342], [1.053, 8.085, 15.248], [4.729, 2.492, 16.145], [2.005, 1.32, 14.925], [2.106, 8.709, 16.179], [3.589, 1.011, 13.873], [8.948, 5.645, 17.547], [1.063, 10.059, 13.034], [1.064, 3.494, 19.636], [8.345, 8.758, 15.345], [7.524, 0.901, 16.105], [2.25, 1.532, 18.436], [1.365, 5.365, 17.79]]}, "run_times": ["melt and quench of 2 cells with the learned potential PET-MAD, 64 runs (164 atoms): 2,167 to 7,486 s each on 4 vCPUs (AMD EPYC, Intel Xeon).", "r²SCAN relaxation, 128 runs (164 atoms): 135 to 988 s each on 16 vCPUs (AMD EPYC, Intel Xeon).", "HSE06 single point, 4 runs (164 atoms): 730 to 1,393 s each on 16 vCPUs (AMD EPYC, Intel Xeon)."]}